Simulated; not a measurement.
{"formula": "SrPd", "space_group": "Cmcm", "property": "plasma frequency and Fermi velocity", "method": {"name": "r²SCAN", "program": "The DFT code and BoltzTraP2 26.3.1", "known_error": "In our tests on 28 metals, its plasma frequencies missed the measured ones by 13% in the median and were mostly too high, most of all in the magnets Fe and FeSn, at 1.7 and 2.6 times the measured."}, "caution": "Some of these results are doubtful; see the notes after them.", "structure": {"cell": {"a": 4.244, "b": 11.335, "c": 4.514}, "sites": [["Sr", "4c", 0, 0.139, 0.25], ["Pd", "4c", 0, 0.429, 0.25]], "relaxed_in": "r²SCAN", "starting_structure": "a calculated one from the Materials Project"}, "values": {"plasma_frequency_eV": null, "rms_fermi_velocity_1e5_m_per_s": null, "resistivity_times_mean_free_path_1e-16_ohm_m2": null}, "ground_state": {"method": "r²SCAN", "program": "dft", "energy_above_hull_meV_per_atom": 0, "magnetic_order": "none"}, "notes_on_the_results": {"notes": ["BoltzTraP2 interpolated the bands from 2240 irreducible k-points. The sums over the Fermi surface are at 300 K, without spin–orbit coupling. The plasma frequency is Drude's, unscreened. All electrons are taken to have one mean free path λ, which isn't calculated. Correlations that make electrons heavier are left out. The figures below failed a check, so they are only a guide, and aren't given as values.", "The plasma frequency is 2.05 eV along c, 1.88 along b and 1.86 along a, with a root mean square of 1.93. The root-mean-square velocity is 3.97 × 10⁵ m/s.", "The resistivity times λ is 48.0 × 10⁻¹⁶ Ω m² along c, 65.9 along b and 81.6 along a, with a harmonic mean of 62.2.", "These figures aren't quite converged: between the two densest k-meshes that were used, the lowest, the middle and the highest plasma frequency differ by 0.01, 0.07 and 0.23 eV, and their root mean square by 5%.", "These figures fail our check of the slopes at some points, where the interpolated ones are about 6% too shallow."]}, "run_times": {"this_property": ["r²SCAN single point with band energies, 5 runs (4 atoms, 420 k-points): from 10 s to 31 s (both of those: bands at 320 k-points) on 4 vCPUs, summing to 1.7 min.", "r²SCAN single point with band energies, 2 runs (4 atoms, 420 k-points): 16 s (bands at 2,240 k-points) and 17 s (bands at 808 k-points) on 16 vCPUs (AMD EPYC).", "BoltzTraP2, band interpolation and Boltzmann transport, 4 runs (4 atoms, 3 bands): from 3 s (132 irreducible k-points) to 16 s (2,240 irreducible k-points) on 4 vCPUs (AMD EPYC), summing to 26 s.", "Together these used 17 vCPU-minutes."]}}